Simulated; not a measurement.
{"formula": "KNbO3", "space_group": "Pm-3m", "property": "the elastic constants, and the bulk, shear and Young's moduli", "method": {"name": "small strains, starting from the crystal as relaxed in LAK", "program": "VASP 6.6.1", "run_in": "LAK", "as_run": ["VASP strained the relaxed crystal, in LAK."], "in_general": "The cell is strained slightly along each independent direction, its atoms are relaxed, and the elastic constants are read from the stresses, in the ground state's own method and magnetic order. The moduli are Hill's means for a dense polycrystal at 0 K. They say how a perfect crystal gives at first, and nothing of when it yields or breaks. Our DFT code, VASP or ABINIT gives the forces and stresses, and our own scripts fit the constants to them. Outside our DFT code they also relax the atoms, and they correct VASP's stress for its cutoff."}, "notes": ["VASP strained the relaxed crystal, in LAK."], "structure": {"cell": {"a": 4.019}, "sites": [["K", "1a", 0, 0, 0], ["Nb", "1b", 0.5, 0.5, 0.5], ["O", "3c", 0, 0.5, 0.5]], "relaxed_in": "LAK", "starting_structure": "a calculated one from the Materials Project"}, "values": {"bulk_modulus_in_GPa": 191, "shear_modulus_in_GPa": 122, "Young's_modulus_in_GPa": 302}, "notes_on_the_results": {"notes": ["Elastic constants in GPa (atoms relaxed under strains of about 1%): C₁₁ = 408, C₁₂ = 81.7, C₄₄ = 100.", "A polycrystal, by Hill's mean: bulk modulus 191 GPa, shear modulus 122 GPa, Young's modulus 302 GPa, Poisson's ratio 0.24."]}, "run_times": {"this_calculation": ["The learned potential PET-OMat, finite-difference Hessian to precondition DFT's relaxation, 2 runs (5 atoms): 1 s each on 4 vCPUs (AMD EPYC).", "VASP, LAK relaxation in a fixed cell for the elastic constants, 2 runs (5 atoms, 7×7×7 k-mesh, 1 step): 80 to 81 s each on 4 vCPUs (Intel Xeon).", "Together these used 11 vCPU-minutes."]}}